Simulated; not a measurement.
{"formula": "Cu2HgSiTe2Se2", "space_group": "C2", "property": "point defect", "of": {"defect": "interstitial H"}, "method": {"name": "r²SCAN+rVV10 supercell at one k-point, searched from several starting structures in PBEsol, corrected for its size, and set against HSE06's band edges", "program": "VASP 6.6.1, with our DFT code for the band edges and the permittivity, and pydefect 0.10.1 for the correction", "known_error": "Hydrogen's levels were 0.07 eV from measured ones on average in eight semiconductors; formation energies were 0.5 eV off for Schottky and Frenkel pairs, nearly all in halides, and a like calculation of neutral oxygen vacancies was 0.8 eV off."}, "notes": ["H₂ is taken as no richer than at 1000 K and 1 bar, and all else is at 0 K.", "Only its likeliest places were calculated, so a lower one may have been missed. Only the nearest neighbours are listed, so longer bonds may be left out.", "The remaining notes are on the crystal's structure and ground state.", "r²SCAN+rVV10 puts Cu's and Ag's filled d levels too high, so such a compound's gap is typically 0.6 to 1.1 eV too narrow, and can close."], "caution": "Some of these results are doubtful; see the notes after them.", "structure": {"cell": {"a": 12.661, "b": 5.932, "c": 5.909, "beta": 116.7}, "sites": [["Cu", "4c", 0.2499, 0, 0.2774], ["Hg", "2a", 0, 0.507, 0], ["Si", "2b", 0, 0.0332, 0.5], ["Te", "4c", 0.1391, 0.7859, 0.8607], ["Se", "4c", 0.1297, 0.2366, 0.4011]], "relaxed_in": "r²SCAN+rVV10", "starting_structure": "a calculated one from the Open Quantum Materials Database"}, "values": {"host_band_gap_eV": 0.84, "stable_charges": [1, -1], "transition_levels": [{"charges": "+1/-1", "above_valence_band_eV": 0.4, "below_conduction_band_eV": 0.43}], "formation_energy_with_fermi_level_at_valence_band_top_eV": {"+1": 1.28, "-1": 2.09}, "formation_energy_with_fermi_level_in_mid_gap_eV": 1.67, "growth_for_these_energies": {"favours_the_defect": "most", "chemical_potentials_from_elements_at_0_K_eV": {"H": -0.71}, "in_equilibrium_with": ["H₂ gas at 1000 K and 1 bar"]}}, "ground_state": {"method": "r²SCAN+rVV10", "program": "our DFT code", "energy_above_hull_meV_per_atom": 31, "magnetic_order": "none"}, "notes_on_the_results": {"notes": ["Charges from +1 to −1 were calculated, in a supercell of 48 atoms whose images lie 11.0 Å apart. There, at one mean-value k-point, away from Γ, VASP relaxed 13 defect structures with PBEsol, and then, with r²SCAN+rVV10, the best at each charge that the defect held. A relaxation stops, often at its first step in the second functional, once it is predicted to gain under 4 meV more in the first or 8 meV in the second, and that gain is counted. One that runs out of steps may have up to 50 meV left. The size correction (after Kumagai and Oba) uses a static permittivity of 12.4 to 15.8 by axis, from our DFT code's perturbation theory with r²SCAN. That functional gives this crystal a direct gap of only 0.25 eV, so the permittivity is a rough one, from a coarse k-mesh that avoids the points of high symmetry.", "Aligned by the mean electrostatic potential, HSE06's valence-band top lies 0.46 eV below r²SCAN+rVV10's, and its conduction-band bottom 0.15 eV above r²SCAN+rVV10's, whose gap is 0.23 eV with the supercell's settings. These values leave out spin–orbit coupling, which narrows the ground state's gap by 0.06 eV. Unless it is said below, a deep level stays put while those edges move, so its depth changes by that edge's shift.", "The level (+1/−1) takes more than one electron at once (negative U), and there the charge 0 lies 0.38 eV higher by a hydrogen-like estimate.", "At a charge of +1, it has 1 Se at 1.55 Å and 1 Cu at 1.85 Å. At a charge of −1, it has 1 Si at 1.50 Å."]}, "run_times": {"this_property": ["Our DFT code, r²SCAN single point, 2 runs (8 atoms): 9 s (48 k-points) and 23 s (200 k-points) on 4 vCPUs (AMD EPYC).", "Our DFT code, r²SCAN single point with band energies (8 atoms, 135 k-points, bands at 172 k-points): 20 s on 16 vCPUs (AMD EPYC).", "Our DFT code, r²SCAN single point with band energies (8 atoms, 135 k-points, bands at 5 k-points): 14 s on 4 vCPUs (AMD EPYC).", "Our DFT code, HSE06 single point with band energies, 2 runs (8 atoms, 75 k-points): 95 s (bands at 1 k-point) and 2.4 min (bands at 5 k-points) on 16 vCPUs (AMD EPYC).", "Our DFT code, HSE06 single point (8 atoms, 75 k-points): 59 s on 16 vCPUs (AMD EPYC).", "Our DFT code, r²SCAN single point with band energies (8 atoms, 5×5×5 k-mesh, bands at 4 k-points): 13 s on 4 vCPUs (AMD EPYC 9R45).", "Our DFT code, r²SCAN DFPT permittivity and Born charges with their ground state (8 atoms, 50 k-points): 7.2 min on 4 vCPUs (AMD EPYC 9R45).", "Our DFT code, r²SCAN DFPT Γ-point phonons with their ground state (8 atoms, 50 k-points): 57 min on 4 vCPUs (Intel Xeon 6975P-C).", "pydefect, finite-size charge corrections, 13 runs: 2 to 3 s each on 4 vCPUs, summing to 27 s.", "Its runs, timed or not, include those on the perfect crystal, and any on an element, but not those behind its hull of competing phases."]}}